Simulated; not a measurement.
{"formula": "ZrCo2Pd", "space_group": "P4/mmm", "property": "magnetocrystalline anisotropy and orbital moments", "method": {"name": "r²SCAN with spin–orbit coupling, in the projected form, by second variation, summed by tetrahedra, without the spins' canting", "program": "dft", "known_error": "On 20 ferromagnetic metals in our tests, given their measured structures and orders, it had the measured easy direction for 16 and the anisotropy constant within a factor of two for 10, but another order can reverse its sign. r²SCAN has no unique form for spins that can tilt. On 60 random magnets with small cells, in the DFT code but with smearing, older PAW data and coarser k-meshes, the spin–orbit part in its multicollinear form, which we trust less, differed from the projected form's by a median of 21%, and had the other sign for 6."}, "notes": ["The anisotropy field is 2K/M, the magnetic hardness is √(K/μ₀M²), and the bound on the energy product is for a coercivity as large as that field.", "The anisotropy is for 0 K, and includes the dipolar energy. We haven't tested the orbital moments against measurements.", "The remaining notes are on the crystal's structure and ground state.", "r²SCAN puts the magnetic metals Cr, Fe and Co too low in energy beside many of their compounds, so one that has been made can seem unstable, most of all where that element is among its competing phases.", "r²SCAN can give a metal moments that are too large, or that the real one lacks, and can choose the wrong order."], "structure": {"cell": {"a": 3.824, "c": 3.887}, "sites": [["Zr", "1a", 0, 0, 0], ["Co", "2e", 0, 0.5, 0.5], ["Pd", "1c", 0.5, 0.5, 0]], "relaxed_in": "r²SCAN", "starting_structure": "a calculated one from the Alexandria database"}, "values": {"anisotropy_constant_MJ_per_m3": 1.66, "anisotropy_energy_meV_per_magnetic_atom": 0.29, "easy_axis": "c", "direction_is_clear_of_the_k_point_error": true, "anisotropy_field_T": 11, "magnetic_hardness_parameter": 3.92, "bound_on_the_energy_product_kJ_per_m3": 27, "spin_magnetisation_T": 0.37, "orbital_moments_μB": {"spins along c": {"Zr": 0.0, "Co": 0.073, "Pd": 0.002}, "spins along a": {"Zr": -0.011, "Co": 0.059, "Pd": 0.004}}}, "ground_state": {"method": "r²SCAN", "program": "dft", "energy_above_hull_meV_per_atom": 165, "magnetic_order": "ferromagnetic"}, "notes_on_the_results": {"notes": ["Spin–orbit coupling is added to the collinear state by second variation. In r²SCAN the spin moments within atomic spheres are Zr −0.35, Co 1.36, Pd −0.07 μB. The magnetic atoms are taken to be those of Co.", "The easy axis is c. Spins at right angles to it, along a, cost 0.294 meV per magnetic atom more, so K = 1.66 MJ/m³, to within about 0.08 from the k-points and how they are summed.", "In meV per magnetic atom, the energy along a less that along c is made of +0.284 from spin–orbit coupling in second variation with smearing, +0.026 from removing the smearing and −0.016 from the dipolar fields between the atoms (without a sample's shape). Half the change in each element's spin–orbit energy is Zr +0.070, Co +0.149, Pd +0.055. That splits what two elements cause together equally between them, and would add up to the first part if second order were exact.", "Orbital moments are means over a site's atoms, projected on orthogonalised (Löwdin) atomic orbitals, in second variation, and positive where parallel to the atom's spin.", "The dipolar part is summed over the spin density of the run without spin–orbit coupling. It leaves out each atom's field on itself, taking an atom to be all the points that lie nearest to it.", "In its projected form, r²SCAN sees the spin density only along the direction that is being tested, so a tilt of the spins away from that direction has no exchange field. Symmetry lets the spins cant when they lie along some of these directions. The projected form leaves out the energy of that canting, which can exceed the whole anisotropy, and reverse its sign.", "The finest k-mesh has 5,488 points. The directions' energies are summed on it by tetrahedra, which have no smearing but converge more slowly with the k-mesh. The density, the spin and orbital moments and the elements' shares have a Gaussian smearing of 0.1 eV. The PAW data and the cutoff, of 561 eV, are the defaults of the DFT code."]}, "run_times": {"this_property": ["r²SCAN single point (4 atoms, 686 k-points, spin-polarised): 11 s on 4 vCPUs (Intel Xeon).", "NumPy and SciPy, dipolar sum over the spin density: 2 s on 4 vCPUs (Intel Xeon).", "r²SCAN single point with force-theorem magnetic anisotropy, continued from the converged state (4 atoms, 686 k-points, 5,488-point k-mesh for the non-self-consistent bands, spin-polarised): 85 s on 4 vCPUs (Intel Xeon).", "Together these used 6.5 vCPU-minutes."]}}